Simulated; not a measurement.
{"formula": "TlMnCl3", "space_group": "Pm-3m", "property": "lattice thermal conductivity", "of": {"temperature_K": 300}, "method": {"name": "harmonic phonons by finite displacements in r²SCAN+U+rVV10", "program": "Our DFT code for the forces and phonopy 4.13 for the interpolation, with our own scripts for the force constants and sums", "known_error": "In our tests of r²SCAN, 11 of 136 crystals with a measured structure had an imaginary mode, and in 7 crystals whose lowest mode was at 20i to 73i cm⁻¹, VASP's lay within 9 cm⁻¹ of it."}, "notes": ["The vibrations are calculated without spin–orbit coupling, which can shift them with such heavy atoms.", "The remaining notes are on the crystal's structure and ground state.", "A real form can lie above another if it is made at high pressure or temperature. DFT can also misrank two forms, as r²SCAN puts rutile above anatase, and hcp Co above bcc.", "In our tests on five chlorides and bromides, the gap in r²SCAN with a U was up to 1.5 eV too narrow.", "With spin–orbit coupling a gap in r²SCAN+U+rVV10 is usually too narrow, so it needn't be nearer the real one than the gap without.", "r²SCAN+U+rVV10 can choose the wrong magnetic order, or give one to a crystal that really has none."], "caution": "Some of these results are doubtful; see the notes after them.", "values": {"conductivity_W_per_m_K": null}, "structure": {"cell": {"a": 4.989}, "sites": [["Tl", "1a", 0, 0, 0], ["Mn", "1b", 0.5, 0.5, 0.5], ["Cl", "3c", 0, 0.5, 0.5]], "relaxed_in": "r²SCAN+U+rVV10 (U = 1.7 eV on Mn)", "starting_structure": "a calculated one from the Materials Project"}, "ground_state": {"method": "r²SCAN+U+rVV10", "program": "our DFT code", "energy_above_hull_meV_per_atom": 16, "magnetic_order": "antiferromagnetic"}, "notes_on_the_results": {"notes": ["No conductivity was calculated, since the Boltzmann equation needs every phonon to be real.", "There are imaginary modes at 2 of the 6 wavevectors that were calculated. The lowest calculated mode is 49i cm⁻¹ at R. It has 100% of its kinetic energy on Cl. Cl moves furthest. So the crystal would distort at 0 K, unless zero-point motion prevents it. Heat can make such a structure stable, which harmonic phonons can't show.", "The remaining notes are on the crystal's structure and ground state.", "The crystal lies 16 meV per atom above another structure of this formula, one from the Materials Project in space group Pnma."]}, "run_times": {"this_property": ["Our DFT code, r²SCAN+U+rVV10 single point (10 atoms, 4×4×4 k-mesh, spin-polarised): 13 s on 4 vCPUs (AMD EPYC).", "Our DFT code, r²SCAN+U+rVV10 single point, 15 runs (spin-polarised): from 8 s (10 atoms, 4×4×4 k-mesh) to 28 s (40 atoms, 16 k-points) on 16 vCPUs (AMD EPYC), summing to 4.0 min.", "Our DFT code, PBEsol+U single point (10 atoms, 4×4×4 k-mesh, spin-polarised): 7 s on 4 vCPUs (AMD EPYC).", "Our DFT code, PBEsol+U relaxation (10 atoms, 4×4×4 k-mesh, spin-polarised, 4 steps): 9 s on 4 vCPUs (AMD EPYC).", "Our DFT code, PBEsol+U relaxation (10 atoms, 6×6×6 k-mesh, spin-polarised, 2 steps): 4 s on 16 vCPUs (AMD EPYC).", "Our DFT code, PBEsol+U single point with band energies, 2 runs (10 atoms, 6×6×6 k-mesh, spin-polarised): 10 s (bands at 6 k-points) and 13 s (bands at 20 k-points) on 4 vCPUs (AMD EPYC).", "Our DFT code, PBEsol+U DFPT permittivity and Born charges with their ground state (10 atoms, 4×4×4 k-mesh, further k-points of its own for the field's response, spin-polarised): 11 s on 16 vCPUs (AMD EPYC).", "phonopy, phonon spectrum and thermal properties from given force constants (5 atoms): 3 s on 4 vCPUs (AMD EPYC).", "phonopy, phonon density of states from given force constants (5 atoms): 3 s on 4 vCPUs (AMD EPYC).", "Together these used 72 vCPU-minutes."]}}